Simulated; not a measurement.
{"material": "amorphous SiO₂/largely crystalline HfO₂ with an oxide layer of 50% Ca and 50% Ce, at 10.9×10¹⁴ cations/cm²", "family": "thinner and thicker dipole layers between amorphous silica and largely crystalline hafnia", "design": {"dopant": "Ca", "codopant": "Ce", "share": 50, "cations": 12}, "added_cations_1e14_per_cm2": {"Ca": 5.44, "Ce": 5.44}, "method": "Learned potentials made this structure. NEP89 quenched the two films, and PET-MAD relaxed them, and then, with every mass set to 25 u, melted the middle of the stack at 5000 K, held it at 3200 K for 4.5 ps, cooled it to 1400 K in 9 ps and then to 100 K, and relaxed it. r²SCAN at 500 eV (PAW, Γ point, dipole correction) then relaxed it for up to 12 steps, towards 0.12 eV/Å. Atoms tagged 0 stayed where the potentials put them, and those tagged 2 moved as one body. The undoped stacks' and crystalline oxides' values were calculated beforehand in the DFT code, with the same PAW files. A threshold shift is the vacuum step of a blank, which is the same stack with a layer of HfO₂, less this stack's. The blank's layer has as many cations as this one. What HSE06 adds to the blank is taken from a blank with eight. No cell was tested for whether bonds still join the silica to the hafnia.", "check_against_measurements": "At this dose the method failed its check. With La, Al and Y, mean shifts from the blank were 0.37 V off, where predicting no shift gives 0.29, though the three came out in the measured order. From the stack with no layer, which wasn't the check's zero, they were 0.20 V off. The measured values were interpolated or scaled from other doses, and the other elements and quantities are unchecked at this one. No measured shift was compared for Ca. No measured shift was compared for Ce.", "limits": "There is no silicon channel, gate metal or fixed charge, and the layer was put at the interface by hand. The potentials have no explicit long-range electrostatics. PET-MAD's energies favour large dipoles more than r²SCAN's do, so it probably exaggerates differences between layers. The slab's free faces can set its gap. The melt's height is fixed by an assumed volume for each oxide, which the added thickness mostly repeats.", "note": "This is one small glass. Its step scatters from glass to glass by 0.6 to 1.2 V, depending on the layer, so only the mean of many is a prediction. A state's shares are as the DFT code divides it among the atoms, and another division would give other shares.", "zero_of_the_shifts": "The blank only adds HfO₂ to HfO₂, which should shift nothing, yet its vacuum step lies 0.41 ± 0.05 V from that of the stack with no layer, for an unknown cause. So the zero of these shifts is unsure by about that much, and those from the blank were mostly more negative than the measured ones.", "threshold_shift_of_all_cells_V": {"mean": -0.842, "standard_error": 0.06, "cells": 122, "mean_from_the_stack_with_no_layer": -0.416}, "r2SCAN": {"vacuum_step_hafnia_less_silica_eV": -1.673, "slab_gap_eV": 1.092, "highest_filled_state_shares": {"Si": 0.03, "O": 0.94, "Hf": 0.0, "Ca": 0.02, "Ce": 0.0}, "lowest_empty_state_shares": {"Si": 0.0, "O": 0.04, "Hf": 0.0, "Ca": 0.0, "Ce": 0.96}, "threshold_shift_V": -0.888, "largest_force_left_eV_per_angstrom": 0.114, "dopants": {"Ca": {"effective_coordination_number": 4.82, "oxygen_bond_angstrom": 2.371, "share_of_its_oxygens_on_Si": 0.62, "share_of_its_oxygens_on_Hf": 0.48}, "Ce": {"effective_coordination_number": 5.32, "oxygen_bond_angstrom": 2.25, "share_of_its_oxygens_on_Si": 0.65, "share_of_its_oxygens_on_Hf": 0.38}}, "Si_O_Si_bridges": 34, "oxygens_on_one_Si": 28, "O_O_bonds": 0}, "structure_from_the_learned_potentials": {"cell_angstrom": [10.5, 10.5, 30.0], "elements": "Si O O O O O Si Si Si O O Si O O O O Si O Si O O Si Si O O O Si O O Si O O Si Si O Si O Si O O Si Si Si O O O O O Si O O O O O O O O O Si O O O Si O Si O Si O O O Si O Hf Hf Hf O O O O O O O O O O O O Hf Hf Hf O O Hf Hf Hf O Hf Hf O Hf Hf O O O O O Hf O O O Hf Hf O Hf O O O Hf O Hf O O O O O O O O Hf O O O O O O Hf Hf Hf O Hf O O O O Ca Ca O Ce O O O Ce O Ca O Ce O O Ca Ce O O O O O Ce Ce O Ca O O O Ca O", "tags": "111000101110100101011000000101000111100011001001010100101011011010010101222211222112211111121122212121211122111121112212211112222212212122211122111111111111111111111111111111", "positions_angstrom": [[10.209, 0.241, 11.586], [7.531, 2.568, 13.642], [7.276, 8.01, 13.033], [1.648, 9.165, 5.455], [3.771, 7.743, 5.077], [7.476, 1.032, 5.718], [1.966, 1.398, 12.911], [8.667, 5.42, 8.131], [10.05, 3.596, 15.509], [8.135, 7.467, 18.891], [3.493, 1.026, 13.3], [5.131, 8.196, 5.864], [1.956, 6.565, 14.098], [7.151, 5.95, 8.011], [3.136, 3.356, 7.02], [0.906, 4.037, 16.17], [9.757, 3.975, 6.109], [6.319, 1.22, 15.797], [4.71, 3.02, 6.992], [1.147, 0.087, 12.324], [1.996, 4.057, 9.34], [0.182, 9.459, 6.071], [2.316, 7.725, 5.773], [6.136, 0.165, 7.74], [9.752, 8.157, 5.734], [8.655, 4.036, 7.297], [6.038, 0.501, 6.18], [9.582, 1.449, 12.516], [9.465, 2.635, 5.304], [1.973, 4.03, 11.003], [4.958, 1.707, 6.054], [1.26, 6.576, 5.354], [10.224, 6.617, 5.919], [5.715, 4.887, 13.622], [1.743, 2.577, 11.783], [8.911, 2.879, 12.904], [9.83, 3.842, 13.892], [5.891, 5.716, 7.022], [1.317, 1.88, 8.322], [0.708, 3.971, 6.826], [3.167, 8.688, 10.779], [4.054, 3.444, 17.605], [0.189, 0.71, 8.481], [9.818, 6.382, 7.49], [7.964, 10.228, 14.161], [0.458, 9.828, 7.647], [9.933, 0.17, 5.355], [5.396, 2.163, 11.283], [9.016, 1.282, 6.071], [3.87, 10.094, 10.266], [6.062, 6.858, 5.848], [9.223, 9.49, 11.905], [9.345, 1.273, 7.692], [4.539, 5.926, 7.914], [3.813, 7.517, 9.766], [2.402, 7.455, 7.383], [0.637, 4.953, 11.273], [9.585, 5.311, 5.181], [1.231, 7.709, 14.994], [3.649, 8.301, 12.291], [4.741, 8.423, 7.435], [9.265, 6.253, 12.239], [9.501, 5.071, 11.185], [5.104, 2.772, 8.537], [7.749, 9.512, 12.69], [5.697, 9.625, 5.358], [1.774, 3.389, 7.891], [10.298, 0.536, 10.021], [5.662, 4.224, 6.422], [5.58, 4.075, 17.35], [3.788, 7.325, 8.19], [9.018, 5.371, 9.684], [4.372, 4.514, 24.483], [7.872, 9.766, 24.501], [6.121, 1.849, 23.386], [7.872, 0.734, 23.109], [4.218, 6.959, 19.066], [0.868, 0.694, 19.954], [6.123, 8.472, 24.87], [4.373, 3.26, 22.898], [7.875, 8.515, 22.916], [5.87, 4.564, 20.514], [5.177, 9.344, 14.889], [6.119, 5.661, 24.916], [6.118, 0.415, 24.922], [8.648, 10.261, 17.536], [6.689, 10.374, 11.81], [4.301, 7.989, 20.719], [0.874, 2.645, 20.673], [6.706, 9.685, 16.233], [7.999, 7.983, 16.052], [4.372, 0.733, 23.101], [8.117, 8.32, 20.697], [3.949, 7.875, 14.236], [4.371, 9.768, 24.498], [0.871, 0.734, 23.102], [0.871, 4.515, 24.489], [7.554, 3.353, 20.623], [4.374, 8.513, 22.915], [9.906, 4.434, 18.293], [7.87, 4.513, 24.487], [3.595, 7.23, 16.231], [2.622, 0.418, 24.919], [0.631, 6.002, 18.782], [6.223, 7.502, 21.156], [2.452, 7.293, 21.273], [2.623, 7.103, 23.395], [9.618, 3.222, 24.862], [0.586, 10.042, 16.552], [2.711, 2.005, 21.342], [4.193, 3.461, 20.83], [1.493, 9.412, 20.417], [9.625, 8.474, 24.872], [9.139, 0.727, 19.375], [9.894, 9.231, 19.858], [3.538, 9.737, 20.382], [7.872, 5.989, 23.103], [9.621, 1.852, 23.39], [7.607, 10.174, 20.31], [9.623, 7.105, 23.396], [2.623, 5.662, 24.916], [2.328, 4.44, 20.657], [6.965, 5.111, 14.73], [9.448, 1.917, 21.224], [1.676, 8.416, 18.777], [2.623, 3.222, 24.854], [0.867, 3.261, 22.904], [9.623, 0.417, 24.923], [2.622, 1.851, 23.385], [7.871, 3.262, 22.901], [10.13, 4.361, 20.63], [9.621, 5.662, 24.916], [0.873, 5.986, 23.102], [0.883, 7.182, 16.489], [0.872, 8.512, 22.914], [2.629, 6.744, 17.79], [0.872, 9.768, 24.497], [6.122, 7.104, 23.395], [6.12, 3.22, 24.855], [0.843, 5.883, 20.778], [7.598, 2.027, 19.115], [9.739, 7.092, 21.329], [4.373, 5.987, 23.098], [2.622, 8.474, 24.869], [2.998, 0.453, 15.751], [2.888, 4.506, 15.055], [3.105, 4.771, 17.659], [9.786, 8.336, 17.74], [2.228, 8.992, 14.776], [10.447, 2.621, 18.76], [4.62, 5.988, 14.075], [10.083, 0.178, 14.998], [8.812, 3.656, 11.51], [0.895, 7.238, 12.128], [5.716, 9.625, 17.825], [7.0, 3.144, 16.01], [5.109, 3.444, 14.18], [10.303, 8.115, 14.29], [6.315, 5.967, 18.713], [5.512, 0.742, 9.696], [8.112, 4.607, 19.052], [1.309, 1.61, 14.391], [5.962, 2.123, 21.265], [3.587, 2.509, 16.403], [1.596, 8.57, 10.613], [8.382, 6.733, 14.272], [5.649, 1.372, 13.279], [4.169, 2.601, 19.009], [5.644, 0.637, 19.462], [6.286, 5.002, 12.164], [9.329, 2.156, 15.804], [3.283, 4.691, 11.544], [5.139, 4.386, 10.423], [8.977, 4.567, 16.385]]}, "structure_after_r2SCAN": {"cell_angstrom": [10.5, 10.5, 30.0], "elements": "Si O O O O O Si Si Si O O Si O O O O Si O Si O O Si Si O O O Si O O Si O O Si Si O Si O Si O O Si Si Si O O O O O Si O O O O O O O O O Si O O O Si O Si O Si O O O Si O Hf Hf Hf O O O O O O O O O O O O Hf Hf Hf O O Hf Hf Hf O Hf Hf O Hf Hf O O O O O Hf O O O Hf Hf O Hf O O O Hf O Hf O O O O O O O O Hf O O O O O O Hf Hf Hf O Hf O O O O Ca Ca O Ce O O O Ce O Ca O Ce O O Ca Ce O O O O O Ce Ce O Ca O O O Ca O", "tags": "111000101110100101011000000101000111100011001001010100101011011010010101222211222112211111121122212121211122111121112212211112222212212122211122111111111111111111111111111111", "positions_angstrom": [[10.005, 0.256, 11.532], [7.317, 2.682, 13.518], [7.087, 8.066, 12.948], [1.648, 9.165, 5.455], [3.771, 7.743, 5.077], [7.476, 1.032, 5.718], [1.694, 1.406, 12.867], [8.667, 5.42, 8.131], [9.823, 3.808, 15.289], [7.787, 7.648, 18.658], [3.222, 1.135, 13.289], [5.131, 8.196, 5.864], [1.652, 6.805, 13.873], [7.151, 5.95, 8.011], [3.136, 3.356, 7.02], [0.674, 4.25, 15.947], [9.757, 3.975, 6.109], [6.065, 1.419, 15.59], [4.71, 3.02, 6.992], [0.895, 0.055, 12.34], [2.041, 4.052, 9.367], [0.182, 9.459, 6.071], [2.316, 7.725, 5.773], [6.136, 0.165, 7.74], [9.752, 8.157, 5.734], [8.655, 4.036, 7.297], [6.038, 0.501, 6.18], [9.322, 1.471, 12.395], [9.465, 2.635, 5.304], [1.783, 3.988, 11.028], [4.958, 1.707, 6.054], [1.26, 6.576, 5.354], [10.224, 6.617, 5.919], [5.473, 5.063, 13.377], [1.446, 2.499, 11.662], [8.682, 2.918, 12.746], [9.668, 3.87, 13.661], [5.891, 5.716, 7.022], [1.317, 1.88, 8.322], [0.708, 3.971, 6.826], [3.035, 8.766, 10.625], [3.734, 3.661, 17.331], [0.189, 0.71, 8.481], [9.818, 6.382, 7.49], [7.724, 10.344, 14.031], [0.458, 9.828, 7.647], [9.933, 0.17, 5.355], [5.148, 2.196, 11.249], [9.016, 1.282, 6.071], [3.764, 10.134, 10.083], [6.062, 6.858, 5.848], [8.993, 9.512, 11.774], [9.345, 1.273, 7.692], [4.539, 5.926, 7.914], [3.741, 7.507, 9.768], [2.402, 7.455, 7.383], [0.485, 4.956, 11.233], [9.585, 5.311, 5.181], [0.994, 7.965, 14.798], [3.422, 8.483, 12.174], [4.741, 8.423, 7.435], [9.118, 6.296, 12.216], [9.358, 5.112, 11.166], [5.104, 2.772, 8.537], [7.532, 9.567, 12.589], [5.697, 9.625, 5.358], [1.774, 3.389, 7.891], [10.208, 0.568, 9.994], [5.662, 4.224, 6.422], [5.245, 4.316, 17.061], [3.788, 7.325, 8.19], [8.997, 5.49, 9.67], [4.019, 4.743, 24.186], [7.519, 9.996, 24.204], [5.768, 2.079, 23.089], [7.519, 0.964, 22.812], [3.899, 7.18, 18.815], [0.515, 0.884, 19.712], [5.77, 8.701, 24.574], [4.02, 3.49, 22.601], [7.522, 8.745, 22.619], [5.542, 4.776, 20.207], [5.005, 9.539, 14.639], [5.766, 5.89, 24.619], [5.765, 0.645, 24.625], [8.333, 10.482, 17.195], [6.481, 10.432, 11.707], [3.936, 8.213, 20.452], [0.529, 2.838, 20.387], [6.452, 9.903, 16.068], [7.745, 8.151, 15.929], [4.019, 0.963, 22.804], [7.747, 8.544, 20.43], [3.748, 8.052, 14.09], [4.018, 9.997, 24.201], [0.518, 0.964, 22.805], [0.518, 4.745, 24.192], [7.221, 3.556, 20.3], [4.021, 8.743, 22.618], [9.596, 4.62, 18.002], [7.517, 4.743, 24.19], [3.376, 7.366, 16.036], [2.268, 0.647, 24.622], [0.25, 6.206, 18.506], [5.864, 7.733, 20.88], [2.1, 7.489, 20.997], [2.27, 7.333, 23.098], [9.265, 3.451, 24.565], [0.338, 10.194, 16.486], [2.38, 2.228, 21.04], [3.848, 3.693, 20.534], [1.109, 9.59, 20.211], [9.272, 8.704, 24.575], [8.803, 0.936, 19.087], [9.529, 9.453, 19.581], [3.141, 9.946, 20.112], [7.519, 6.219, 22.806], [9.268, 2.082, 23.093], [7.251, 10.386, 20.002], [9.27, 7.334, 23.1], [2.27, 5.892, 24.619], [1.967, 4.653, 20.368], [6.72, 5.327, 14.471], [9.08, 2.129, 20.919], [1.294, 8.541, 18.595], [2.27, 3.452, 24.557], [0.514, 3.491, 22.608], [9.27, 0.646, 24.626], [2.269, 2.08, 23.088], [7.518, 3.491, 22.604], [9.745, 4.562, 20.309], [9.268, 5.892, 24.62], [0.52, 6.216, 22.805], [0.62, 7.37, 16.262], [0.519, 8.742, 22.618], [2.327, 6.903, 17.548], [0.519, 9.998, 24.2], [5.769, 7.334, 23.098], [5.767, 3.449, 24.558], [0.477, 6.08, 20.499], [7.249, 2.215, 18.812], [9.4, 7.322, 21.03], [4.02, 6.216, 22.801], [2.269, 8.704, 24.572], [2.751, 0.617, 15.714], [2.628, 4.625, 14.571], [2.772, 4.95, 17.511], [9.518, 8.468, 17.547], [2.055, 9.19, 14.67], [10.129, 2.805, 18.475], [4.362, 6.147, 13.832], [9.755, 0.402, 14.999], [8.596, 3.703, 11.356], [0.62, 7.481, 11.914], [5.298, 9.907, 17.546], [6.726, 3.4, 15.794], [4.94, 3.617, 14.017], [10.055, 8.441, 14.168], [5.975, 6.186, 18.424], [5.451, 0.782, 9.654], [7.75, 4.737, 18.62], [0.987, 1.723, 14.304], [5.626, 2.356, 20.973], [3.281, 2.748, 16.114], [1.476, 8.677, 10.366], [8.253, 6.86, 14.239], [5.401, 1.438, 13.21], [3.874, 2.796, 18.722], [5.276, 0.858, 19.233], [6.007, 5.09, 11.903], [9.048, 2.435, 15.739], [3.041, 4.562, 11.777], [4.755, 4.417, 10.306], [8.763, 4.914, 16.014]]}, "run_times": ["melt and quench of 2 cells with the learned potential PET-MAD, 64 runs (174 atoms): 2,897 to 6,172 s each on 4 vCPUs (AMD EPYC, Intel Xeon).", "r²SCAN relaxation, 128 runs (174 atoms): 492 to 6,508 s each on 16 vCPUs (AMD EPYC, Intel Xeon).", "HSE06 single point, 3 runs (174 atoms): 1,021 to 1,399 s each on 16 vCPUs (Intel Xeon)."]}